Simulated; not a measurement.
{"formula": "La6YMg5", "space_group": "Cmmm", "property": "Bader charges", "method": {"name": "r²SCAN, with Bader's analysis of the density", "program": "our DFT code", "known_error": "In our tests on over 100 crystals, our DFT code's and VASP's mean charges of an element differed by 0.01 e in the median, and by about 0.3 e at most, in perchlorates, where our DFT code's match a calculation with all the electrons."}, "notes": ["Sites are numbered by element in the order of the structure's list, and are given only where an element's atoms differ by 0.05 e or more.", "A Bader charge is not an oxidation state: in a salt it's usually smaller, and in an alloy it also counts how the atoms share the space.", "Our own script averages the atoms' charges, and gives any maximum of the density on a bond between two like atoms of a non-metal or metalloid to those atoms.", "Electrons between the atoms, as in an electride, count as an atom's unless the density has a maximum there."], "structure": {"cell": {"a": 5.662, "b": 17.125, "c": 7.971}, "sites": [["La", "4k", 0, 0, 0.2656], ["La", "8n", 0, 0.3291, 0.2541], ["Y", "2b", 0.5, 0, 0], ["Mg", "2c", 0.5, 0, 0.5], ["Mg", "4i", 0, 0.1583, 0], ["Mg", "4j", 0, 0.1667, 0.5]], "relaxed_in": "r²SCAN", "starting_structure": "a calculated one from the Alexandria database"}, "values": {"mean_charges_e": {"La": 0.54, "Y": -0.39, "Mg": -0.58}, "charges_of_unlike_sites_e": {"La1": 0.43, "La2": 0.6, "Mg1": -0.47, "Mg2": -0.57, "Mg3": -0.63}, "mean_basin_volumes_Å3": {"La": 33.5, "Y": 37.6, "Mg": 29.6}}, "ground_state": {"method": "r²SCAN", "program": "our DFT code", "energy_above_hull_meV_per_atom": 35, "magnetic_order": "none"}, "run_times": {"this_property": ["Our DFT code, r²SCAN single point with Bader charges (12 atoms, 216 k-points): 45 s on 4 vCPUs (AMD EPYC)."]}}